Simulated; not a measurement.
{"formula": "Ba5B4O10F2", "space_group": "C2/c", "property": "Seebeck coefficient against doping and temperature", "of": {"carriers": "electrons"}, "method": {"name": "Boltzmann equation at a constant relaxation time, on r²SCAN's bands with spin–orbit coupling", "program": "The DFT code and BoltzTraP2 26.3.1", "known_error": "In our only tests with gaps over 1 eV in r²SCAN, on three oxides and TiCoSb, whose gaps reach 2.2 eV, it fell short of all 14 measured coefficients, typically by a third. Our checks add no k-points between the lines that a note describes, so a value can occasionally be off by several times what they show, above all where many bands cross near an edge, as in a supercell."}, "notes": ["Each mass is that of one parabolic band with as many electrons and the same conductivity or Seebeck coefficient.", "The values without an axis are for grains of all orientations side by side. In so low a symmetry the axes are the conductivity's principal ones, which are found anew at each doping and temperature.", "While one sign of carrier conducts, the coefficient depends on how the relaxation time changes with energy, and not on its length. The second set of values has scattering in proportion to the density of states, which in doped crystals missed measurements by more, nearly always falling short, and sometimes had the wrong sign.", "The highest power factor is sought among the dopings of 10¹⁷ to 10²¹ per cm³ that give the coefficient the carriers' own sign, and leave the Fermi level within 0.5 eV of the gap.", "Doping only moves the Fermi level in the static crystal's bands, which is crude at 10²¹ per cm³. Phonon drag and polarons are left out, and whether the crystal can be so doped or so heated isn't calculated.", "The remaining notes are on the crystal's structure and ground state.", "The gap in r²SCAN is typically 20 to 30% too narrow, by our tests."], "values": {"net_doping_per_cm3": [1e+18, 1e+19, 1e+20, 1e+21], "seebeck_coefficient_microvolt_per_K": {"300 K": [-520, -328, -169, -34], "600 K": [-633, -435, -244, -62], "900 K": [-677, -479, -282, -93]}, "seebeck_coefficient_with_scattering_by_density_of_states_microvolt_per_K": {"300 K": [-416, -223, -67, -35], "600 K": [-547, -351, -171, -44], "900 K": [-617, -419, -228, -61]}, "seebeck_coefficient_by_axis_microvolt_per_K": {"best conducting": {"300 K": [-538, -346, -188, -44], "600 K": [-653, -455, -262, -73], "900 K": [-692, -494, -297, -102]}, "second": {"300 K": [-513, -319, -150, -7], "600 K": [-605, -408, -215, -27], "900 K": [-646, -448, -251, -57]}, "third": {"300 K": [-462, -270, -126, -23], "600 K": [-600, -403, -219, -69], "900 K": [-673, -475, -283, -128]}}, "conductivity_over_relaxation_time_1e18_per_ohm_m_s": {"300 K": [0.027, 0.26, 2.2, 14], "600 K": [0.018, 0.18, 1.7, 12], "900 K": [0.014, 0.14, 1.3, 9.6]}, "conductivity_over_relaxation_time_by_axis_1e18_per_ohm_m_s": {"best conducting": {"300 K": [0.039, 0.39, 3.6, 29], "600 K": [0.032, 0.32, 3.1, 25], "900 K": [0.026, 0.26, 2.6, 20]}, "second": {"300 K": [0.032, 0.31, 2.5, 10], "600 K": [0.019, 0.19, 1.7, 8.4], "900 K": [0.013, 0.12, 1.2, 6.6]}, "third": {"300 K": [0.0084, 0.078, 0.48, 2.2], "600 K": [0.0039, 0.039, 0.34, 2.0], "900 K": [0.0027, 0.027, 0.25, 1.8]}}, "fermi_level_above_the_conduction_band_bottom_eV": {"300 K": [-0.08, -0.02, 0.05, 0.2], "600 K": [-0.25, -0.13, 0.0, 0.18], "900 K": [-0.44, -0.26, -0.08, 0.15]}, "conductivity_mass_in_electron_masses": {"300 K": [1.1, 1.1, 1.3, 2.0], "600 K": [1.5, 1.5, 1.6, 2.4], "900 K": [2.0, 2.0, 2.1, 2.9]}, "seebeck_mass_in_electron_masses": {"300 K": [1.2, 1.3, 1.6, 1.1], "600 K": [1.5, 1.5, 1.5, 1.1], "900 K": [1.4, 1.4, 1.4, 1.1]}, "highest_power_factor_over_relaxation_time_1e10_W_per_m_K2_s": {"300 K": 6.7, "600 K": 12, "900 K": 13}, "doping_at_that_power_factor_per_cm3": {"300 K": 2e+20, "600 K": 2e+20, "900 K": 3e+20}, "seebeck_coefficient_at_that_power_factor_microvolt_per_K": {"300 K": -132, "600 K": -177, "900 K": -186}, "gap_of_these_bands_eV": 5.29}, "structure": {"cell": {"a": 20.719, "b": 7.129, "c": 8.594, "beta": 95.05}, "sites": [["Ba", "4e", 0, 0.0537, 0.25], ["Ba", "8f", 0.0851, 0.3838, 0.607], ["Ba", "8f", 0.1998, 0.1127, 0.3065], ["B", "8f", 0.0943, 0.1828, 0.994], ["B", "8f", 0.1882, 0.3685, 0.9155], ["O", "8f", 0.0417, 0.2681, 0.9186], ["O", "8f", 0.0958, -0.0008, 0.54], ["O", "8f", 0.1503, 0.2983, 0.0346], ["O", "8f", 0.187, 0.2637, 0.7833], ["O", "8f", 0.2204, 0.469, 0.4414], ["F", "8f", 0.0805, 0.3235, 0.3033]], "relaxed_in": "r²SCAN", "starting_structure": "a measured one from the Crystallography Open Database"}, "ground_state": {"method": "r²SCAN", "program": "dft", "energy_above_hull_meV_per_atom": 0, "magnetic_order": "none"}, "notes_on_the_results": {"notes": ["The bands have a gap of 5.29 eV, against a gap of 5.29 eV without spin–orbit coupling.", "Within 0.3 eV of their bottom, the conduction bands have minima at Γ (one valley).", "The sums count the calculated bands' states within 1.2 eV of the band edges, with BoltzTraP2's limit on the Fermi function's argument (fd._FD_XMAX) set to 60. For the second set, our script finds the mean squared velocity at each energy in bins of 0.005 meV, on up to eight randomly shifted k-meshes.", "BoltzTraP2 interpolated the bands from 428 k-points that symmetry leaves distinct, and misses further points near the edges by about 1 meV. The crystal's lattice planes lie up to 10.3 Å apart, so each k-point near a band edge was put on a line of 16 across the zone, at right angles to those planes. As a check, the sums were repeated with lines of half as many, and with a Fourier series that is smoother from one line to the next, each time with other random shifts. That changes the given tables of Seebeck coefficients and conductivities by 1% or less, with a coefficient's size taken as at least 86 μV/K and at most 500."]}, "run_times": {"this_property": ["r²SCAN+SOC single point with band energies (42 atoms, 16 k-points, bands at 25 k-points): 4 s on one H100 GPU.", "r²SCAN+SOC single point with band energies, 5 runs (42 atoms, 16 k-points): from 21 s (bands at 5 k-points) to 8.8 min (bands at 119 k-points) on 16 vCPUs, summing to 27 min.", "BoltzTraP2, band interpolation and Boltzmann transport, 3 runs (42 atoms, 28 bands): from 26 s (219 irreducible k-points) to 31 s (428 irreducible k-points) on 4 vCPUs (AMD EPYC), summing to 83 s.", "BoltzTraP2, band interpolation and search for valleys (42 atoms, 28 bands, 79 irreducible k-points): 2 s on 4 vCPUs (Intel Xeon).", "Together these used 7.4 vCPU-hours and 4 s of an H100."]}}